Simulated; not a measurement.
{"material": "amorphous SiO₂/largely crystalline HfO₂ with an oxide layer of 75% Ba and 25% Rb", "family": "dipole layers between amorphous silica and largely crystalline hafnia", "design": {"dopant": "Ba", "codopant": "Rb", "share": 25}, "added_cations_1e14_per_cm2": {"Ba": 5.44, "Rb": 1.81}, "method": "Learned potentials made this structure. NEP89 quenched the two films, and PET-MAD relaxed them, and then, with every mass set to 25 u, melted the middle of the stack at 5000 K, held it at 3200 K for 4.5 ps, cooled it to 1400 K in 9 ps and then to 100 K, and relaxed it. r²SCAN at 500 eV (PAW, Γ point, dipole correction) then relaxed it for up to 12 steps, towards 0.12 eV/Å. Atoms tagged 0 stayed where the potentials put them, and those tagged 2 moved as one body. The undoped stacks' and crystalline oxides' values were calculated beforehand in the DFT code, with the same PAW files. A threshold shift is the vacuum step of a blank, which is the same stack with a layer of HfO₂, less this stack's.", "check_against_measurements": "This method missed its check: for six elements, differences between mean shifts were 0.32 V off, where 0.25 was allowed and predicting no change gives 0.44. That supports a large change's direction, and not its size. The other quantities are unchecked. No measured shift was compared for Ba. No measured shift was compared for Rb.", "limits": "There is no silicon channel, gate metal or fixed charge, and the layer was put at the interface by hand. The potentials have no explicit long-range electrostatics. PET-MAD's energies favour large dipoles more than r²SCAN's do, so it probably exaggerates differences between layers. The slab's free faces can set its gap. The melt's height is fixed by an assumed volume for each oxide, which the added thickness mostly repeats.", "note": "This is one small glass. Its step scatters from glass to glass by 0.6 to 1.2 V, depending on the layer, so only the mean of many is a prediction. A state's shares are as the DFT code divides it among the atoms, and another division would give other shares.", "zero_of_the_shifts": "The blank only adds HfO₂ to HfO₂, which should shift nothing, yet its vacuum step lies 0.26 ± 0.05 V from that of the stack with no layer, for an unknown cause. So the zero of these shifts is unsure by about that much, and those from the blank were mostly more negative than the measured ones.", "threshold_shift_of_all_cells_V": {"mean": -1.419, "standard_error": 0.091, "cells": 123, "mean_from_the_stack_with_no_layer": -1.155}, "r2SCAN": {"vacuum_step_hafnia_less_silica_eV": 1.737, "slab_gap_eV": 1.839, "highest_filled_state_shares": {"Si": 0.0, "O": 0.93, "Hf": 0.07, "Rb": 0.0, "Ba": 0.01}, "lowest_empty_state_shares": {"Si": 0.27, "O": 0.68, "Hf": 0.0, "Rb": 0.01, "Ba": 0.05}, "threshold_shift_V": -3.57, "largest_force_left_eV_per_angstrom": 0.106, "dopants": {"Ba": {"effective_coordination_number": 5.04, "oxygen_bond_angstrom": 2.657, "share_of_its_oxygens_on_Si": 0.58, "share_of_its_oxygens_on_Hf": 0.58}, "Rb": {"effective_coordination_number": 5.6, "oxygen_bond_angstrom": 2.881, "share_of_its_oxygens_on_Si": 0.82, "share_of_its_oxygens_on_Hf": 0.36}}, "Si_O_Si_bridges": 42, "oxygens_on_one_Si": 12, "O_O_bonds": 0}, "structure_from_the_learned_potentials": {"cell_angstrom": [10.5, 10.5, 30.0], "elements": "Si O O O O Si O Si O O O O O O O O Si O O O O Si Si O Si Si Si Si O O O O O O O O O Si O O O Si Si O O O Si O Si Si Si Si O O Si O O O O O O O Si Si O O Si Si O Si O O Hf O O O Hf O O Hf O Hf Hf Hf O O O Hf Hf Hf O O O O O O O O O O O Hf O Hf Hf O O O Hf Hf O Hf O Hf O O O O O Hf Hf O O O O O Hf O O O O Hf Hf O Hf O O O O O O O Hf Hf O Rb O O Ba O Ba Ba O Rb O Ba Ba O Ba", "tags": "111110011001101000000000011101110111111111001001100110110110101100000001212111111121211212121212122122221121111111212222212221112212211122221222111111111111111", "positions_angstrom": [[2.654, 0.121, 11.305], [6.476, 4.843, 11.92], [6.734, 10.454, 12.603], [1.588, 10.402, 10.115], [4.105, 10.196, 10.651], [8.188, 0.898, 6.961], [1.486, 5.811, 5.313], [3.505, 2.057, 13.038], [2.303, 6.475, 17.165], [5.612, 6.841, 7.309], [10.018, 4.666, 8.572], [8.49, 3.413, 10.54], [10.48, 3.983, 14.275], [2.063, 1.444, 7.932], [8.51, 9.247, 10.698], [3.98, 1.221, 5.984], [5.26, 0.381, 6.555], [0.76, 6.857, 7.628], [5.217, 0.581, 8.155], [10.128, 4.132, 6.065], [8.543, 2.496, 7.288], [6.962, 6.324, 8.108], [1.515, 7.2, 6.222], [6.756, 0.891, 6.149], [4.861, 9.972, 9.263], [2.463, 5.678, 11.26], [9.632, 2.228, 10.865], [5.785, 0.064, 13.992], [9.312, 0.175, 5.987], [5.805, 3.158, 10.392], [2.329, 9.211, 17.081], [2.771, 7.137, 11.78], [3.102, 7.544, 6.435], [9.032, 9.205, 13.228], [4.363, 0.854, 13.672], [2.299, 9.839, 12.612], [6.224, 9.326, 9.837], [0.97, 3.583, 13.127], [2.968, 1.717, 11.547], [10.307, 1.649, 9.493], [6.815, 5.467, 9.492], [7.518, 0.864, 16.406], [1.259, 4.335, 6.026], [4.125, 8.691, 8.57], [1.554, 5.656, 9.919], [7.865, 5.227, 7.242], [2.407, 1.551, 6.302], [0.356, 7.742, 15.898], [1.43, 7.859, 17.09], [0.943, 5.465, 8.449], [9.067, 4.085, 7.321], [7.739, 9.168, 9.276], [7.445, 2.386, 17.025], [0.387, 9.993, 7.852], [8.312, 10.092, 12.142], [2.18, 2.619, 13.788], [1.448, 0.438, 5.606], [8.88, 1.091, 11.74], [4.59, 3.288, 12.928], [7.754, 7.709, 8.54], [0.244, 2.853, 11.843], [8.077, 10.421, 8.307], [7.09, 4.202, 10.475], [5.047, 4.018, 11.575], [0.643, 8.482, 5.669], [5.111, 9.277, 6.23], [0.287, 9.986, 6.228], [4.492, 8.036, 7.113], [2.027, 2.975, 5.568], [0.948, 0.635, 8.853], [1.867, 4.512, 7.529], [3.904, 4.948, 10.958], [8.489, 9.74, 23.149], [1.407, 4.48, 19.21], [4.608, 9.733, 24.635], [1.109, 0.818, 18.869], [10.2, 1.025, 20.44], [6.448, 1.366, 19.583], [6.894, 10.147, 17.313], [2.341, 6.248, 19.364], [6.073, 6.293, 20.68], [4.934, 8.002, 20.604], [0.654, 0.978, 24.246], [2.251, 9.696, 19.287], [7.374, 0.991, 22.866], [8.736, 6.288, 21.017], [8.675, 8.027, 18.918], [5.906, 0.986, 24.26], [7.429, 6.268, 19.072], [3.246, 6.224, 23.155], [3.464, 9.734, 21.028], [1.799, 9.726, 24.673], [6.458, 4.104, 19.32], [4.608, 6.227, 24.637], [3.532, 6.231, 21.072], [1.801, 6.223, 24.674], [0.771, 6.309, 20.7], [7.054, 6.239, 24.687], [1.804, 2.724, 24.673], [0.743, 9.633, 20.655], [4.658, 4.483, 22.672], [0.657, 7.976, 24.25], [4.655, 0.981, 22.674], [0.656, 4.476, 24.249], [2.176, 2.516, 19.147], [6.177, 8.144, 18.987], [4.612, 2.735, 24.628], [5.994, 9.73, 20.904], [8.04, 2.728, 19.008], [9.998, 7.922, 20.507], [0.905, 7.913, 18.687], [4.814, 0.9, 20.577], [3.942, 4.992, 18.895], [10.243, 4.38, 20.475], [9.901, 0.99, 22.662], [3.827, 2.779, 20.8], [9.906, 7.984, 22.666], [4.659, 7.975, 22.677], [9.859, 9.739, 24.62], [5.905, 4.486, 24.262], [8.492, 6.239, 23.155], [10.093, 2.798, 18.879], [7.377, 7.987, 22.869], [7.054, 2.737, 24.682], [7.051, 9.737, 24.679], [8.719, 9.678, 21.031], [4.935, 4.626, 20.549], [6.809, 6.2, 17.167], [2.128, 0.976, 22.858], [9.86, 6.234, 24.628], [8.718, 2.768, 21.005], [8.49, 2.74, 23.151], [3.244, 9.727, 23.156], [8.805, 0.725, 18.978], [7.405, 9.818, 19.41], [2.496, 2.952, 17.268], [9.903, 4.488, 22.666], [2.132, 7.974, 22.865], [7.376, 4.493, 22.871], [2.128, 4.475, 22.86], [3.598, 0.814, 18.996], [9.862, 2.736, 24.622], [5.907, 7.983, 24.264], [3.244, 2.727, 23.151], [0.945, 2.616, 20.941], [1.069, 0.865, 15.938], [5.523, 9.042, 14.407], [1.701, 4.889, 12.458], [0.331, 4.455, 16.833], [8.928, 4.872, 18.857], [8.402, 8.341, 15.995], [5.019, 3.75, 17.024], [3.527, 8.0, 19.155], [7.97, 3.095, 13.975], [6.426, 1.04, 15.11], [0.784, 8.007, 13.284], [4.84, 8.054, 16.865], [8.894, 0.409, 15.773], [5.081, 7.98, 12.054]]}, "structure_after_r2SCAN": {"cell_angstrom": [10.5, 10.5, 30.0], "elements": "Si O O O O Si O Si O O O O O O O O Si O O O O Si Si O Si Si Si Si O O O O O O O O O Si O O O Si Si O O O Si O Si Si Si Si O O Si O O O O O O O Si Si O O Si Si O Si O O Hf O O O Hf O O Hf O Hf Hf Hf O O O Hf Hf Hf O O O O O O O O O O O Hf O Hf Hf O O O Hf Hf O Hf O Hf O O O O O Hf Hf O O O O O Hf O O O O Hf Hf O Hf O O O O O O O Hf Hf O Rb O O Ba O Ba Ba O Rb O Ba Ba O Ba", "tags": "111110011001101000000000011101110111111111001001100110110110101100000001212111111121211212121212122122221121111111212222212221112212211122221222111111111111111", "positions_angstrom": [[2.655, 0.172, 11.285], [6.504, 4.833, 11.895], [6.778, 10.566, 12.563], [1.604, 10.388, 10.087], [4.108, 10.233, 10.635], [8.188, 0.898, 6.961], [1.486, 5.811, 5.313], [3.46, 2.129, 12.959], [2.439, 6.789, 17.105], [5.612, 6.841, 7.309], [10.018, 4.666, 8.572], [8.458, 3.378, 10.458], [10.512, 4.184, 14.204], [2.063, 1.444, 7.932], [8.516, 9.28, 10.694], [3.98, 1.221, 5.984], [5.26, 0.381, 6.555], [0.76, 6.857, 7.628], [5.217, 0.581, 8.155], [10.128, 4.132, 6.065], [8.543, 2.496, 7.288], [6.962, 6.324, 8.108], [1.515, 7.2, 6.222], [6.756, 0.891, 6.149], [4.861, 9.972, 9.263], [2.503, 5.78, 11.225], [9.655, 2.266, 10.844], [5.804, 0.211, 13.944], [9.312, 0.175, 5.987], [5.751, 3.196, 10.35], [2.381, 9.53, 17.032], [2.761, 7.248, 11.732], [3.102, 7.544, 6.435], [9.041, 9.238, 13.218], [4.389, 0.952, 13.516], [2.298, 9.941, 12.612], [6.221, 9.318, 9.821], [0.982, 3.69, 13.082], [2.939, 1.781, 11.454], [10.332, 1.676, 9.469], [6.822, 5.458, 9.472], [7.498, 1.133, 16.34], [1.259, 4.335, 6.026], [4.125, 8.691, 8.57], [1.573, 5.694, 9.892], [7.865, 5.227, 7.242], [2.407, 1.551, 6.302], [0.43, 7.986, 15.89], [1.529, 8.147, 17.063], [0.943, 5.465, 8.449], [9.067, 4.085, 7.321], [7.743, 9.171, 9.291], [7.435, 2.656, 16.941], [0.387, 9.993, 7.852], [8.338, 10.142, 12.144], [2.124, 2.645, 13.714], [1.448, 0.438, 5.606], [8.972, 1.105, 11.724], [4.483, 3.415, 12.86], [7.754, 7.709, 8.54], [0.219, 2.996, 11.787], [8.077, 10.421, 8.307], [7.073, 4.185, 10.451], [5.026, 4.098, 11.531], [0.643, 8.482, 5.669], [5.111, 9.277, 6.23], [0.287, 9.986, 6.228], [4.492, 8.036, 7.113], [2.027, 2.975, 5.568], [0.948, 0.635, 8.853], [1.867, 4.512, 7.529], [3.973, 5.115, 10.883], [8.566, 10.062, 23.107], [1.443, 4.816, 19.144], [4.685, 10.055, 24.593], [1.223, 1.175, 18.857], [10.281, 1.357, 20.385], [6.546, 1.676, 19.563], [6.928, 10.429, 17.278], [2.416, 6.556, 19.349], [6.141, 6.608, 20.656], [5.005, 8.324, 20.583], [0.731, 1.3, 24.204], [2.339, 10.032, 19.251], [7.45, 1.313, 22.824], [8.806, 6.602, 20.943], [8.762, 8.339, 18.857], [5.982, 1.308, 24.217], [7.496, 6.584, 19.075], [3.323, 6.546, 23.113], [3.542, 10.061, 20.976], [1.876, 10.048, 24.631], [6.529, 4.428, 19.277], [4.685, 6.549, 24.594], [3.615, 6.543, 21.024], [1.877, 6.545, 24.632], [0.853, 6.634, 20.677], [7.13, 6.561, 24.645], [1.88, 3.046, 24.63], [0.819, 9.945, 20.584], [4.735, 4.805, 22.629], [0.733, 8.298, 24.208], [4.731, 1.303, 22.632], [0.732, 4.798, 24.207], [2.298, 2.878, 19.134], [6.27, 8.46, 18.982], [4.688, 3.057, 24.586], [6.07, 10.052, 20.883], [8.102, 3.037, 18.948], [10.079, 8.241, 20.469], [0.986, 8.188, 18.637], [4.897, 1.215, 20.546], [3.98, 5.239, 18.888], [10.293, 4.713, 20.425], [9.978, 1.312, 22.62], [3.902, 3.093, 20.756], [9.982, 8.307, 22.624], [4.735, 8.298, 22.635], [9.935, 10.062, 24.578], [5.982, 4.808, 24.219], [8.568, 6.561, 23.113], [10.144, 3.113, 18.796], [7.453, 8.31, 22.827], [7.131, 3.059, 24.639], [7.128, 10.059, 24.636], [8.8, 9.992, 20.977], [5.015, 4.94, 20.534], [6.863, 6.538, 17.138], [2.204, 1.298, 22.816], [9.936, 6.556, 24.586], [8.791, 3.092, 20.931], [8.566, 3.062, 23.108], [3.321, 10.049, 23.114], [8.892, 1.029, 18.902], [7.481, 10.146, 19.403], [2.558, 3.276, 17.227], [9.98, 4.81, 22.623], [2.209, 8.296, 22.823], [7.453, 4.815, 22.828], [2.205, 4.797, 22.818], [3.709, 1.121, 18.939], [9.938, 3.058, 24.58], [5.984, 8.305, 24.222], [3.321, 3.05, 23.109], [1.014, 2.962, 20.861], [1.0, 1.184, 16.063], [5.527, 9.19, 14.348], [1.811, 4.926, 12.405], [0.412, 4.754, 16.818], [8.994, 5.196, 18.784], [8.467, 8.577, 16.129], [5.085, 4.133, 16.994], [3.599, 8.315, 19.125], [8.066, 3.164, 13.986], [6.364, 1.23, 15.053], [0.81, 8.106, 13.358], [4.899, 8.434, 16.894], [8.851, 0.721, 15.625], [5.082, 8.073, 12.14]]}, "run_times": ["melt and quench of 2 cells with the learned potential PET-MAD, 64 runs (159 atoms): 1,761 to 6,635 s each on 4 vCPUs (AMD EPYC, Intel Xeon).", "r²SCAN relaxation, 123 runs (159 atoms): 126 to 4,817 s each on 16 vCPUs (AMD EPYC, Intel Xeon).", "HSE06 single point, 4 runs (159 atoms): 655 to 1,001 s each on 16 vCPUs (Intel Xeon)."]}